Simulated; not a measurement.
{"formula": "C5H13NO", "space_group": "P2_1/c", "property": "relaxed structure and formation energy", "method": {"name": "r²SCAN+rVV10", "program": "dft", "known_error": "On molecular and organic crystals with hydrogen in our tests, none with a Hubbard U, it put 14 formation energies 0.1 eV per atom below their measured enthalpies, and made volumes 5% too small, on average. Its competing phases and elements may have used any of our builds. Put on one zero, their energies agreed within 0.13 meV per atom in nine of ten, but about one magnetic run in fifty ended in another state."}, "notes": ["The hull is built from a list of measured and predicted phases of these elements, in the same method. Most of those were relaxed by a learned potential and then loosely by DFT, which in a few left the potential's cell as it was.", "The formation energy leaves out zero-point energy, which matters with so much hydrogen, and in our tests those of compounds rich in N–H bonds lay 0.06 to 0.19 eV per atom below their measured enthalpies.", "The cohesive energy is relative to free atoms, and not to free molecules.", "An organic compound can lie far above the hull and still keep, since its bonds change only over high barriers.", "The groups are judged by their atoms' distances, and leave out bonds to metals.", "A label such as C1 counts that element's sites, in the structure's order.", "The formation energy is relative to graphite, H₂ molecules, O₂ molecules and N₂ molecules.", "In a crystal of molecules, the gap in r²SCAN+rVV10 was typically 35 to 45% narrower than by G₀W₀ in our tests."], "structure": {"cell": {"a": 12.537, "b": 4.41, "c": 10.895, "beta": 100.79}, "sites": [["C", "4e", 0.0974, 0.1138, 0.4108], ["C", "4e", 0.1384, 0.1296, 0.2847], ["C", "4e", 0.1939, 0.5023, 0.0076], ["C", "4e", 0.2579, 0.0317, 0.3142], ["C", "4e", 0.266, 0.6682, 0.9302], ["H", "4e", 0.029, 0.5425, 0.9029], ["H", "4e", 0.0684, 0.1666, 0.9377], ["H", "4e", 0.0913, 0.5255, 0.7171], ["H", "4e", 0.1284, 0.1449, 0.7429], ["H", "4e", 0.1693, 0.6479, 0.0785], ["H", "4e", 0.2405, 0.1863, 0.5567], ["H", "4e", 0.2291, 0.6122, 0.4015], ["H", "4e", 0.2847, 0.5859, 0.7371], ["H", "4e", 0.312, 0.2274, 0.3375], ["H", "4e", 0.3845, 0.6047, 0.5546], ["H", "4e", 0.4078, 0.5349, 0.0409], ["H", "4e", 0.4613, 0.7139, 0.3828], ["H", "4e", 0.495, 0.1319, 0.7304], ["O", "4e", 0.4854, 0.1896, 0.1749], ["N", "4e", 0.3783, 0.723, 0.9914]], "relaxed_in": "r²SCAN+rVV10", "before_relaxation": {"source": "a measured one from the Crystallography Open Database", "space_group": "P2_1/c", "cell": {"a": 12.969, "b": 4.713, "c": 11.005, "beta": 102.61}, "sites": [["C", "4e", 0.1045, 0.0968, 0.4053], ["C", "4e", 0.1398, 0.1122, 0.2828], ["C", "4e", 0.1973, 0.5177, 0.0001], ["C", "4e", 0.2559, 0.031, 0.313], ["C", "4e", 0.2685, 0.6588, 0.9243], ["H", "4e", 0.0454, 0.5292, 0.9009], ["H", "4e", 0.084, 0.2215, 0.9321], ["H", "4e", 0.0999, 0.5226, 0.7238], ["H", "4e", 0.1295, 0.1981, 0.7461], ["H", "4e", 0.1744, 0.6511, 0.0547], ["H", "4e", 0.2337, 0.1375, 0.5504], ["H", "4e", 0.239, 0.6534, 0.3947], ["H", "4e", 0.2771, 0.5629, 0.7433], ["H", "4e", 0.2998, 0.2044, 0.3354], ["H", "4e", 0.3823, 0.655, 0.5422], ["H", "4e", 0.4016, 0.546, 0.0256], ["H", "4e", 0.4678, 0.688, 0.3667], ["H", "4e", 0.4938, 0.189, 0.719], ["O", "4e", 0.4896, 0.1644, 0.178], ["N", "4e", 0.378, 0.707, 0.9867]]}}, "values": {"formation_energy_eV_per_atom": -0.303, "energy_above_hull_meV_per_atom": 62, "cohesive_energy_eV_per_atom": 4.13, "band_gap_eV": 5.42, "gap_is_direct": false, "least_direct_gap_eV": 5.43, "density_g_per_cm3": 1.16, "volume_Å3_per_atom": 7.4, "magnetic_order": "none", "covalent_groups_of_non_metals_per_formula_unit": {"C5H11N": 1, "H2O": 1}, "dimensions_of_bonding": 0, "is_polar": false, "nearest_neighbours_Å": {"H–O": 0.99, "H–N": 1.02, "C–H": 1.09}, "neighbours": {"C1, C2, C3 and C4": "2 H at 1.09 to 1.10 Å (106 to 107° apart) and 2 C at 1.53 to 1.56 Å (C–C–C 104 to 106°)", "C5": "1 H at 1.09 Å, 1 N at 1.46 Å and 2 C at 1.53 Å", "H1, H2, H3, H4, H5, H6, H7, H8 and H9": "1 C at 1.09 to 1.10 Å", "H10 and H11": "1 N at 1.02 Å, facing 1 O at 2.09 to 2.21 Å (N–H···O 148 to 169°)", "H12": "1 O at 1.00 Å, facing 1 N at 1.74 Å (O–H···N 175°)", "H13": "1 O at 0.99 Å, facing 1 O at 1.74 Å (O–H···O 178°)", "O": "2 H at 0.99 and 1.00 Å (106° apart)", "N": "2 H at 1.02 Å (106° apart) and 1 C at 1.46 Å"}, "lowest_mixture_of_other_formulas": [{"formula": "CH4", "space_group": "I-43m", "share_of_atoms": 0.5, "formation_energy_eV_per_atom": -0.258, "structure_is_from": "the Materials Project"}, {"formula": "NH3·H2O", "space_group": "Pbca", "share_of_atoms": 0.35, "formation_energy_eV_per_atom": -0.675}, {"formula": "C", "share_of_atoms": 0.15}], "energy_above_that_mixture_meV_per_atom": 62}, "measured": ["Measured at 205 K: a = 12.969 Å, b = 4.713 Å, c = 11.005 Å and β = 102.61° (Allan, Acta Crystallographica E, 2006; COD 2208367). The relaxed volume is 9.9% smaller. In the measured cell, the relaxed fractional coordinates put every atom but H within 0.15 Å of its measured place, and every H within 0.35 Å. A measured place of H is often rough, above all where it was found with X-rays, which hardly see H and put it too near the atom that it is bonded to.", "Measured: volume 8.20 Å³/atom (205 K, diffraction)."], "notes_on_the_results": {"notes": ["DFT reaches this structure both by itself and after a learned potential has taken the relaxation's first steps. No distortion of lower symmetry was looked for, except any that an order of spins or orbitals brings, so the crystal may be unstable against one.", "Its volume ends 10% smaller and its cell's b ends 6% shorter than in the measured structure from which it began. The calculation leaves out thermal and zero-point expansion.", "The strongest bonds, judged by their lengths, form separate C₅H₁₁N and H₂O groups, and the shortest contact between those is H–N at 1.74 Å. Between atoms other than H it is O–O at 2.73 Å.", "Learned potentials relaxed some other structures of this formula and put them higher, and DFT didn't calculate them, so one may still be lower. The nearest is in space group P2_12_12_1, and is estimated to lie about 15 meV per atom higher.", "The relaxed crystal is itself among the listed phases, and the Materials Project or the COD lists a sample in its space group.", "No moments survive from a start with parallel spins.", "The band gap is indirect, from the zone-boundary point k = (0.5, 0, 0) to Γ. At their nearest, the two edges' k-points lie 0.26 Å⁻¹ apart. The least direct gap lies at the zone-boundary point k = (0.5, 0, 0). Here k is in the reciprocal axes of the conventional cell."]}, "run_times": {"relaxation_and_ground_state": ["The learned potential PET-MAD, first guess at the structure, which DFT may not use (80 atoms): 34 s on 4 vCPUs (AMD EPYC).", "r²SCAN+rVV10 single point, 2 runs (80 atoms, 16 k-points, spin-polarised): 15 to 24 s each on 16 vCPUs (Intel Xeon).", "r²SCAN+rVV10 relaxation, 4 runs (80 atoms): from 22 s (12 k-points, 9 steps) to 39 s (16 k-points, 11 steps) on 16 vCPUs (Intel Xeon), summing to 1.9 min.", "r²SCAN+rVV10 single point with band energies, 3 runs (80 atoms, 18 k-points): from 12 s (bands at 10 k-points) to 19 s (bands at 54 k-points) on 16 vCPUs (Intel Xeon), summing to 46 s.", "Together these used 56 vCPU-minutes."]}}